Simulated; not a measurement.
{"formula": "Lu4AsS3", "space_group": "I4/mmm", "property": "relaxed structure and formation energy", "method": {"name": "r²SCAN", "program": "dft", "known_error": "On compounds other than oxides and halides in our tests, it missed measured formation enthalpies by 0.06 eV per atom and volumes by 1.6% on average. Its competing phases and elements may have used any of our builds. Put on one zero, their energies agreed within 0.13 meV per atom in nine of ten, but about one magnetic run in fifty ended in another state."}, "notes": ["A learned potential took the relaxation's first steps, and DFT finished it. No distortion of lower symmetry was looked for, except any that an order of spins or orbitals brings, so the crystal may be unstable against one.", "The hull is built from a list of measured and predicted phases of these elements, in the same method. Most of those were relaxed by a learned potential and then loosely by DFT, which in a few left the potential's cell as it was.", "The states at the Fermi level are averaged over about 0.1 eV.", "A label such as Lu1 counts that element's sites, in the structure's order.", "The formation energy is relative to hcp Lu (ferromagnetic in r²SCAN, unlike the real metal; the moments lower that metal by about 25 meV per Lu atom), black As (not its usual form) and orthorhombic S₈.", "Our list of phases has no other structure of this formula, so none was compared."], "values": {"formation_energy_eV_per_atom": -1.995, "energy_above_hull_meV_per_atom": 1, "cohesive_energy_eV_per_atom": 5.63, "band_gap_eV": 0.0, "states_at_fermi_level_per_eV_per_atom": 0.36, "unenhanced_sommerfeld_coefficient_mJ_per_K2_per_mol_of_atoms": 0.84, "density_g_per_cm3": 8.95, "volume_Å3_per_atom": 20.2, "magnetic_order": "none", "dimensions_of_bonding": 3, "is_polar": false, "nearest_neighbours_Å": {"Lu–S": 2.71, "Lu–As": 2.72}, "neighbours": {"Lu1": "4 S at 2.72 Å and 2 As at 2.72 Å [LuS₄As₂ octahedron]", "Lu2": "5 S (1 at 2.71 and 4 at 2.72 Å) and 1 As at 2.74 Å [LuS₅As octahedron]", "As": "6 Lu (4 at 2.72 and 2 at 2.74 Å)", "S1": "6 Lu (2 at 2.71 and 4 at 2.72 Å)", "S2": "6 Lu at 2.72 Å"}, "shortest_distances_of_other_pairs_Å": {"Lu–Lu": 3.84}, "lowest_mixture_of_other_formulas": [{"formula": "Lu2AsS", "space_group": "I4_1/amd", "share_of_atoms": 0.5, "formation_energy_eV_per_atom": -1.923, "structure_is_from": "our own calculations"}, {"formula": "LuS", "space_group": "Fm-3m", "share_of_atoms": 0.5, "formation_energy_eV_per_atom": -2.068, "structure_is_from": "the Materials Project"}], "energy_above_that_mixture_meV_per_atom": 1}, "structure": {"cell": {"a": 5.449, "c": 10.886}, "sites": [["Lu", "4c", 0, 0.5, 0], ["Lu", "4e", 0, 0, 0.2513], ["As", "2a", 0, 0, 0], ["S", "2b", 0, 0, 0.5], ["S", "4d", 0, 0.5, 0.25]], "relaxed_in": "r²SCAN", "before_relaxation": {"source": "a calculated one from the Open Quantum Materials Database", "space_group": "I4/mmm", "cell": {"a": 5.469, "c": 10.92}, "sites": [["Lu", "4c", 0, 0.5, 0], ["Lu", "4e", 0, 0, 0.2522], ["As", "2a", 0, 0, 0], ["S", "2b", 0, 0, 0.5], ["S", "4d", 0, 0.5, 0.25]]}}, "notes_on_the_results": {"notes": ["Through its 2 As and 4 S, Lu1 shares edges with 12 Lu, and corners with 6 Lu (Lu–S/As–Lu 180°). Through its 1 As and 5 S, Lu2 shares edges with 12 Lu, and corners with 6 Lu (Lu–S/As–Lu 179 to 180°).", "The relaxed crystal is itself among the listed phases, one from OQMD.", "No lower state came from starting with parallel spins."]}, "run_times": {"relaxation_and_ground_state": ["The learned potential PET-MAD, first guess at the structure, which DFT may not use (8 atoms): 9 s on 4 vCPUs (AMD EPYC).", "r²SCAN single point, 5 runs (8 atoms): from 10 s (200 k-points, light settings) to 20 s (600 k-points) on 4 vCPUs (Intel Xeon), summing to 72 s.", "r²SCAN relaxation (8 atoms, 245 k-points, 5 steps): 19 s on 4 vCPUs (Intel Xeon).", "r²SCAN single point with band energies (8 atoms, 245 k-points, bands at 153 k-points): 38 s on 4 vCPUs (Intel Xeon).", "Together these used 9.2 vCPU-minutes."]}}